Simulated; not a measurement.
{"formula": "Mn3Sn", "space_group": "P6_3/mmc", "property": "thermal expansion", "method": {"name": "the quasi-harmonic approximation to first order (Grüneisen's relation), by finite displacements in r²SCAN", "program": "The DFT code for the forces and stresses, with our own scripts for the phonons and their sums", "known_error": "In our test of r²SCAN on 24 metals, mostly elements, the mean coefficient near 300 K was typically 10% from the measured one, and nine in ten were within 27%, while along an axis r²SCAN and PBEsol differed by up to 7 × 10⁻⁶/K in seven metals, and by 17 in a layered one."}, "notes": ["The phonons are frozen waves at 2 special wavevectors, in supercells of up to 32 atoms, with the crystal pulled and pushed by up to 0.8%.", "The wavevectors were chosen by the learned potential PET-OMat, which gives 19.2 × 10⁻⁶/K for the mean coefficient, on a structure that the potential relaxed and DFT didn't. In our tests such a set typically missed a denser one's mean coefficient by 1%, and one time in ten by 4%, and an axis by three times as much.", "The modes and the stiffness are kept as at 0 K, so above 300 K a real crystal's coefficient usually rises further than these do.", "The full quasi-harmonic approximation, which lets the crystal soften as it swells, is no surer than the first order. Here the full approximation takes each frequency as a straight line in the strain. In our test on seven cubic crystals, a fifth to a third of its rise over the first-order value came from that simplification.", "In our test, a finer set of wavevectors typically moved the Grüneisen parameter of a group of modes by under 0.1, but by up to 0.4, and its mean frequency by up to 6%.", "The listed modes are at the volume of 0 K, and their Grüneisen parameters are for pressure from all sides. A single mode's is less sure than a group's, above all at a low frequency.", "In a metal the axes are much less sure than their mean.", "Left out are defects, melting and other changes of phase, and any anharmonicity beyond the modes' shift with strain.", "The spins are held in their order of 0 K at every temperature, so the change of volume as that order is lost, as in Invar, is left out too, as is their heat capacity.", "In our test the first-order coefficient in plain r²SCAN was 15% too low for Ti, and 11% for Cu.", "Heat's excitation of an ion's low-lying d or f levels isn't calculated, so where such levels are unequally filled the axes can be far off.", "In our test of r²SCAN on magnetic metals, the mean coefficient was 1% too high for Fe, 18% too high for Co, 19% too low for Ni (against values from memory), and 2.4 times the measured one for Cr, which is near its Néel point.", "A mean coefficient is over the directions, and at one temperature unless a range is named. The bulk moduli are Reuss's bound. Those at 0 and 300 K are the static lattice's at those temperatures' volumes, so they have only the softening that comes from swelling. The modes are grouped by frequency, and their Grüneisen parameters are weighted by heat capacity. Those, the thermal pressures and any compliances are at the volume of 0 K with zero-point motion, and the mean coefficient is the thermal pressure over three times the modulus there.", "Wavevectors q are in the reciprocal axes of the conventional cell.", "The values leave out spin–orbit coupling.", "The remaining notes are on the crystal's structure and ground state.", "A real form can lie above another if it is made at high pressure or temperature. DFT can also misrank two forms, as r²SCAN puts rutile above anatase, and hcp Co above bcc.", "r²SCAN can give a metal moments that are too large, or that the real one lacks, and can choose the wrong order.", "r²SCAN's large moments on Mn made several metals' volumes over 5% too large in our tests."], "caution": "Some of these results are doubtful; see the notes after them.", "structure": {"cell": {"a": 5.744, "c": 4.621}, "sites": [["Mn", "6h", 0.8381, 0.6762, 0.25], ["Sn", "2c", "1/3", "2/3", 0.25]], "relaxed_in": "r²SCAN", "starting_structure": "a measured one from the Crystallography Open Database"}, "values": {"mean_linear_expansion_at_300_K_1e-6_per_K": 16.5, "expansion_by_axis_at_300_K_1e-6_per_K": {"a": 17.6, "b": 17.6, "c": 14.2}, "thermal_pressure_by_axis_at_300_K_MPa_per_K": {"a": 3.7, "b": 3.7, "c": 3.7}, "compliances_at_0_K_per_TPa": {"S11 + S12": 6.26, "S13": -1.44, "S33": 6.69}, "mean_linear_expansion_by_temperature_1e-6_per_K": {"100 K": 11.5, "200 K": 15.5, "300 K": 16.5, "400 K": 16.8, "500 K": 17.0, "700 K": 17.1, "1000 K": 17.2, "1300 K": null}, "mean_linear_expansion_from_300_to_1000_K_1e-6_per_K": 17.0, "fully_quasi_harmonic_expansion_at_300_K_1e-6_per_K": 17.8, "mean_gruneisen_parameter_at_300_K": 1.52, "mean_frequency_by_third_of_the_modes_cm-1": {"lowest": 95, "middle": 153, "highest": 205}, "gruneisen_parameter_by_third_of_the_modes": {"lowest": 1.3, "middle": 1.7, "highest": 1.7}, "part_of_mean_expansion_by_third_of_the_modes_1e-6_per_K": {"lowest": 4.7, "middle": 6.0, "highest": 5.8}, "thermal_pressure_at_300_K_MPa_per_K": 3.7, "zero_point_swelling_percent_of_volume": 0.58, "volume_at_300_K_Å3_per_atom": 16.78, "density_at_300_K_g_per_cm3": 7.02, "static_bulk_modulus_GPa": 76, "bulk_modulus_at_0_K_GPa": 74, "bulk_modulus_at_300_K_GPa": 72, "heat_capacity_at_constant_pressure_at_300_K_J_per_K_mol_atoms": 24.8, "specific_heat_at_300_K_J_per_g_K": 0.35, "electrons_part_of_heat_capacity_J_per_K_mol_atoms": 0.5, "calculated_wavevectors": [{"at": "q = (1/4, 0, 0)", "percent_of_zone": 50.0, "modes_as_cm-1_and_gruneisen_parameter": [[41, 1.1], [42, 1.1], [70, 1.9], [91, 1.0], [107, 1.1], [115, 1.2], [115, 1.1], [128, 1.6], [130, 1.6], [131, 2.0], [133, 1.5], [150, 1.5], [158, 1.7], [171, 1.91], [176, 1.64], [183, 1.81], [192, 1.82], [195, 1.62], [195, 1.79], [196, 1.46], [203, 1.93], [205, 1.72], [215, 1.62], [223, 1.59]]}, {"at": "q = (1/4, 0, 1/2)", "percent_of_zone": 50.0, "modes_as_cm-1_and_gruneisen_parameter": [[85, 1.0], [86, 1.1], [92, 1.4], [93, 1.7], [112, 1.0], [113, 1.2], [113, 1.4], [120, 1.4], [133, 1.6], [137, 1.8], [145, 1.6], [145, 1.9], [158, 1.7], [163, 1.5], [168, 1.8], [174, 1.77], [175, 1.65], [176, 1.57], [205, 1.78], [211, 1.63], [213, 1.84], [219, 1.66], [222, 1.58], [225, 1.69]]}]}, "measured": ["The measured bulk modulus is 64.5 GPa, at 300 K, by resonant ultrasound spectroscopy, on a single crystal (Theuss et al., arXiv:2203.06650, 2022).", "Measured: bulk modulus 64.5 GPa (hexagonal kagome, antiferromagnetic, single crystal, 300 K, resonant ultrasound spectroscopy).", "Measured: volume 15.77 Å³/atom (diffraction)."], "ground_state": {"method": "r²SCAN", "program": "dft", "energy_above_hull_meV_per_atom": 17, "magnetic_order": "antiferromagnetic"}, "notes_on_the_results": {"notes": ["By 1300 K its length along an axis has changed by over 1.7%, beyond which this first-order theory isn't trusted. At face value, and if the crystal stays solid, its mean coefficient is 17.1 × 10⁻⁶/K at 1300 K, which isn't counted as a result.", "No mode at these wavevectors has a negative Grüneisen parameter.", "In DFT the crystal has no imaginary mode at the wavevectors that were calculated for these numbers, near the volume that zero-point motion gives it. The electrons are smeared by 0.25 eV, which can hide an instability that comes from states near the Fermi level. The crystal is stable throughout the zone in the learned potential PET-OMat, on a structure that the potential relaxed and DFT didn't.", "A separate calculation of its harmonic spectrum, by frozen waves, found no imaginary mode at its own wavevectors.", "The remaining notes are on the crystal's structure and ground state.", "The crystal lies 17 meV per atom above another structure of this formula, one built by analogy with a form of Ni₃Sn, in space group Pm-3m.", "A non-collinear magnetic order, of which none was calculated, is likely to be lower.", "In its magnetic order, a distortion strains the crystal by up to 0.4% and shifts atoms by up to 0.04 Å, which is averaged out in the structure that is given."]}, "run_times": {"this_property": ["The learned potential PET-OMat, relaxation, and quasi-harmonic phonons in supercells (8-atom unit cell): 92 s on 4 vCPUs (Intel Xeon).", "r²SCAN single point, 86 runs (spin-polarised): from 39 s (16 atoms, 336 k-points) to 1.9 min (32 atoms, 54 k-points) on 16 vCPUs (AMD EPYC), summing to 1.9 h.", "Together these used 31 vCPU-hours."]}}